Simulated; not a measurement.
{"formula": "CaMg14CrO16", "space_group": "Pmmm", "property": "magnetic ground state among collinear orders", "method": {"name": "r²SCAN+U (U = 1 eV on Cr)", "program": "dft", "known_error": "On oxides and halides with a U in our tests, it told rightly whether a magnet has a net moment or is an antiferromagnet in 158 of 184, missed measured ordered moments by 0.3 μB on average, and gave an order to 10 of 11 that really have none. Its competing phases and elements may have used any of our builds. Put on one zero, their energies agreed within 0.13 meV per atom in nine of ten, but about one magnetic run in fifty ended in another state."}, "notes": ["The moments are spins alone, and a site's is that within a sphere whose radius is about 0.4 of its atom's shortest bond.", "A label such as O4 counts that element's sites, in the structure's order.", "In our tests on oxides, the gap in r²SCAN with a U missed measured ones by 0.5 eV on average, and was about as often too wide as too narrow.", "With a U, an order of the d orbitals can distort a crystal far more than it really does."], "caution": "Some of these results are doubtful; see the notes after them.", "structure": {"cell": {"a": 4.281, "b": 8.461, "c": 8.582}, "sites": [["Ca", "1a", 0, 0, 0], ["Mg", "1c", 0, 0, 0.5], ["Mg", "1e", 0, 0.5, 0], ["Mg", "2o", 0.5, 0.2557, 0], ["Mg", "2p", 0.5, 0.2513, 0.5], ["Mg", "2s", 0.5, 0, 0.2561], ["Mg", "2t", 0.5, 0.5, 0.2474], ["Mg", "4u", 0, 0.2545, 0.251], ["Cr", "1g", 0, 0.5, 0.5], ["O", "1b", 0.5, 0, 0], ["O", "1d", 0.5, 0, 0.5], ["O", "1f", 0.5, 0.5, 0], ["O", "1h", 0.5, 0.5, 0.5], ["O", "2m", 0, 0.2619, 0], ["O", "2n", 0, 0.2541, 0.5], ["O", "2q", 0, 0, 0.2645], ["O", "2r", 0, 0.5, 0.2392], ["O", "4v", 0.5, 0.2501, 0.2509]], "relaxed_in": "r²SCAN+U (U = 1 eV on Cr)", "starting_structure": "a calculated one from the Materials Project"}, "values": {"magnetic_order": "ferromagnetic", "kind_of_order_is_decided_in_this_method": false, "net_moment_μB_per_formula_unit": 4.0, "magnetisation_T": 0.15, "site_moments_μB": {"Cr": 3.17, "O4": 0.03, "O8": 0.04}, "list_of_orders": [{"order": "parallel spins", "energy_meV_per_magnetic_atom": 0}, {"order": "spins opposed in none of the Cr–Cr pairs at 4.28 Å, all at 8.46 Å and all at 8.58 Å", "energy_meV_per_magnetic_atom": 0.0}, {"order": "spins opposed in none of the Cr–Cr pairs at 4.28 Å, none at 8.46 Å and all at 8.58 Å", "energy_meV_per_magnetic_atom": 0.0}, {"order": "spins opposed in none of the Cr–Cr pairs at 4.28 Å, all at 8.46 Å and none at 8.58 Å", "energy_meV_per_magnetic_atom": 0.0}, {"order": "spins opposed in all of the Cr–Cr pairs at 4.28 Å, all at 8.46 Å and none at 8.58 Å", "energy_meV_per_magnetic_atom": 12.4}]}, "ground_state": {"method": "r²SCAN+U", "program": "dft", "energy_above_hull_meV_per_atom": 74}, "notes_on_the_results": {"notes": ["By their coarse meshes of k-points, the list's energies can be several meV off.", "The crystal's relaxation began in space group P4/mmm with 32 atoms in the primitive cell, and didn't keep that symmetry.", "The lowest calculated mixture of competing phases rests on the fitted energy of Cr, with which that metal's compounds are usually off by 0.1 eV for each of its atoms, and seldom by over 0.3. Alloys and other metal-rich compounds of Cr are left out in r²SCAN+U, and one of them might lower the mixture.", "The magnetic order is undecided, since the lowest states are too close to rank with confidence. One of them has opposed spins and no net moment, and the values are for another. The pairs that O bridges at over 140° are Cr–O–Cr at 4.28 Å (180°).", "This is the lowest state found from nine collinear starts. The list's distances and energies, per Cr, are from rougher runs with fewer k-points, on the structure relaxed from parallel spins. With the full k-points, and relaxed only where that promised a gain, the best other state lies within 0.1 meV per Cr of it. The gap depends on the order: in r²SCAN+U and on the same k-points, another state, with opposed spins and no net moment, has a gap that is 0.07 eV wider. The list leaves out further states, from +6.0 up.", "The electrons with a U may settle in several states, and this is the lowest that a search found in this cell. The orbitals with a U have less symmetry than the starting structure, and the atoms were free to follow. A run that starts from free atoms' orbitals, with high parallel spins, ends instead in a metal. That lies 2 meV per atom above the lowest state that a search of the orbitals finds, with both on a starting guess that a learned potential had relaxed and DFT hadn't."]}}